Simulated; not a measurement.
{"formula": "CaY2MoO6", "space_group": "P1", "property": "altermagnetism and spin splitting", "method": {"name": "r²SCAN+U (U = 2.7 eV on Mo)", "program": "dft", "known_error": "Its classing of a given order agreed with a second analysis for all 137 antiferromagnets in our tests, so it is as sure as the calculated order and structure."}, "notes": ["In the calculated order, spins are opposed in half of the Mo–Mo pairs at 5.64 Å and in all at 5.68 Å. The real crystal's pattern can be another.", "The remaining notes are on the crystal's structure and ground state.", "The gap in r²SCAN+U may be too narrow, but a U on Mo or W can also open a gap in a crystal that is really a metal.", "r²SCAN+U can choose the wrong magnetic order, or give one to a crystal that really has none."], "values": {"is_altermagnet": false, "largest_spin_moment_within_a_sphere_μB": 1.11}, "structure": {"cell": {"a": 5.63, "b": 5.645, "c": 5.876, "alpha": 117.83, "beta": 90.37, "gamma": 119.49}, "sites": [["Ca", "1a", 0, 0, 0], ["Y", "1a", 0.2138, 0.4358, 0.6507], ["Y", "1a", 0.7241, 0.4449, 0.1681], ["Mo", "1a", 0.5152, 0.0247, 0.5377], ["O", "1a", 0.137, 0.5384, 0.331], ["O", "1a", 0.323, 0.2008, 0.8075], ["O", "1a", 0.4068, 0.1875, 0.3407], ["O", "1a", 0.5988, 0.9314, 0.8152], ["O", "1a", 0.7756, 0.9236, 0.3403], ["O", "1a", 0.8839, 0.4915, 0.8176]], "relaxed_in": "r²SCAN+U (U = 2.7 eV on Mo)", "starting_structure": "a calculated one from the Alexandria database"}, "ground_state": {"method": "r²SCAN+U", "program": "dft", "energy_above_hull_meV_per_atom": 73, "magnetic_order": "antiferromagnetic"}, "notes_on_the_results": {"notes": ["It isn't an altermagnet, since a translation takes one spin's atoms to the other's, which makes the two spins' bands the same at every k-point. None of the orders that were searched is one."]}}